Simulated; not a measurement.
{"property": "migration barrier, by several methods", "host": "SiC", "host_structure": "4H", "defect": "interstitial Ru", "charge": 0, "unpaired_electrons": 0, "definition": "The highest point of the lowest path that was found on which the guest can travel without end in at least one direction, counted from the defect's lowest form (a form is a relaxed local minimum), at a fixed charge and spin. As for diffusion in equilibrium, the path needn't pass through that form, though a guest that starts there has to get out of it first. The guest may take a host atom's site while that atom stays beside it (within 3.3 Å for the lowest form, unless the path has a lower one, and about 4.7 Å on the way, or 0.3 Å more in the larger cell). It leaves out the energy to form the defect, and any trapping at others. That path is r²SCAN's, for travel within the (0 0 1) plane. A rough first look in r²SCAN tried the charges +4, +3, +2, +1 and 0, and set aside +4 and +3, for which it had no lowest form that held its carriers. This one was taken as the lowest of the rest over part of the gap. It needn't be the stable one at a given Fermi level.", "in_every_method": "The structures are r²SCAN's, in fixed supercells on the host's r²SCAN lattice, and the other methods' values are at those. A method shares the doubts of those that it builds on. There is no zero-point, thermal or spin–orbit term, and the two functionals have no added dispersion term. The values are for supercells with no spin polarisation, and a state with opposite moments on two parts of the defect can be lower.", "check_against_measurements": "Only the two functionals were set against measurements of anything like this defect. The search can miss a lower form or path, which no later method would mend, and a measured barrier can include trapping or be along a harder direction.", "methods": [{"method": "r²SCAN", "program": "dft", "how": "Plane-wave PAW DFT, on the host's r²SCAN lattice, with the supercell fixed and all atoms free. Forms were relaxed from many starts and joined by climbing-image elastic bands, in r²SCAN at 420 eV, in 96 sites with one mean-value k-point. The search then went on from its low forms and hops in 400 sites with one mean-value k-point. In all it took 256 relaxations and 288 bands in r²SCAN. r²SCAN's barrier is from single points on the deciding structures, at 520 eV with 2×2×2 k-points. Those runs were made earlier, and aren't among the times below.", "known_error": "It missed 10 loosely measured barriers of interstitials, most in nitrides, by 0.43 eV on average (at worst 1.15 too low).", "barrier_eV": 1.57}, {"method": "HSE06", "program": "dft", "how": "r²SCAN's value, plus the change from r²SCAN to HSE06 in self-consistent single points, in 96 sites at 520 eV with one mean-value k-point.", "known_error": "With its own structures it did about as well as r²SCAN on those.", "barrier_eV": 1.7}, {"method": "RPA+ on r²SCAN's orbitals", "program": "dft", "how": "r²SCAN's value, plus the change from r²SCAN to exact exchange with random-phase correlation and a local short-range correction, evaluated once on r²SCAN's orbitals. That is for the whole cell of 96 sites at 500 eV, without the cores' correlation, at the one k-point (½, ½, 0).", "known_error": "It wasn't checked on this sort of defect, and was no nearer than r²SCAN to other guests' measured barriers. Another k-point moved its change by up to 0.24 eV in a test with a small gap, and by 0.03 or less in four others.", "barrier_eV": 1.71, "each_run_with_its_scf": ["10.8 minutes on 32 vCPUs, with 18 GiB", "10.1 minutes on 32 vCPUs, with 18 GiB"]}, {"method": "RPA+ on HSE06's orbitals", "program": "dft", "how": "HSE06's value, plus the change from HSE06 to exact exchange with random-phase correlation and a local short-range correction, evaluated once on HSE06's orbitals. That is for the whole cell of 96 sites at 500 eV, without the cores' correlation, at the one k-point (½, ½, 0).", "known_error": "It wasn't checked on this sort of defect, and was no nearer than r²SCAN to other guests' measured barriers. Other k-points moved its change by up to 0.05 eV in five hops in Si and Ge.", "barrier_eV": 1.73, "each_run_with_its_scf": ["13.8 minutes on 32 vCPUs, with 23 GiB", "18.2 minutes on 32 vCPUs, with 23 GiB"]}, {"method": "CCSD(T) embedded in RPA+", "program": "dft", "how": "The value in RPA+ on HSE06's orbitals, plus the change when coupled cluster with singles, doubles and perturbative triples replaces it for 64 electrons on and around 1 Ru, 6 C and 8 Si, in the same cell and at the same k-point. It keeps about 8 to 11 virtual natural orbitals for each occupied one, with an MP2 correction for more. The rest of the crystal stays in RPA+.", "known_error": "It wasn't checked on this sort of defect, and was no nearer than r²SCAN to other guests' measured barriers. A larger region or more virtual orbitals moved it by up to 0.03 eV in five simple closed-shell hops.", "barrier_eV": 1.86, "each_run_with_its_scf_and_rpa": ["41.0 minutes on 32 vCPUs, with 42 GiB", "40.5 minutes on 32 vCPUs, with 42 GiB"]}], "warnings_in_those_runs": {"correlation_precision": "With these settings, the correlated method runs partly below double precision."}, "structures": {"about": "r²SCAN's places in the smaller cell, in Å, of the atoms near the change, at the minimum and then at the saddle, where like atoms are paired by nearness. The saddle needn't lie beside the minimum, so the arrows needn't show a single hop, and an atom's periodic image may be nearer to the guest than the place that is shown. A star marks CCSD(T)'s region.", "unit_cell_ang": [[3.078, 0.0, 0.0], [-1.539, 2.665, 0.0], [0.0, 0.0, 10.077]], "supercell_ang": [[0.0, 0.0, 10.077], [0.0, 10.661, 0.0], [-9.233, -5.33, 0.0]], "atoms": ["Ru* 0.00 0.00 0.00 → 0.69 -0.14 1.92", "C* 1.61 -0.94 0.09 → 1.25 -1.01 0.28", "C* 1.25 1.10 3.00 → 1.22 1.61 2.83", "Si* 1.24 -0.73 3.51 → 1.34 -1.09 3.71", "Si* 1.25 1.31 1.18 → 1.28 1.70 1.00", "C* -0.39 2.08 0.39 → -0.38 2.10 0.30", "C* -2.00 -0.74 0.39 → -1.92 -0.74 0.35", "Si* -0.51 -1.75 1.18 → -0.51 -1.78 0.95", "C* -0.33 -1.65 3.00 → -0.39 -1.74 2.96", "C* -0.32 0.17 -2.25 → -0.31 0.18 -2.13", "Si* 1.35 -0.79 -1.71 → 1.23 -0.73 -1.53", "Si* -1.91 1.09 1.09 → -1.79 1.05 1.02", "Si* -0.32 1.99 -1.55 → -0.33 1.98 -1.54", "Si* -1.89 -0.74 -1.55 → -1.86 -0.72 -1.52", "Si* 2.90 -1.69 1.04 → 2.77 -1.67 1.06", "C 2.79 -1.62 2.91 → 2.89 -1.74 2.98", "Si -0.31 1.97 3.56 → -0.35 2.08 3.56", "C -1.85 1.06 2.95 → -1.82 1.06 2.93", "Si -1.87 -0.73 3.56 → -1.86 -0.73 3.56"]}, "run_times": ["r²SCAN single point, in the DFT code, 2 runs (97 atoms): 10 s each on 16 vCPUs (AMD EPYC).", "HSE06 single point, in the DFT code, 2 runs (97 atoms): 28 to 36 s each on 16 vCPUs (AMD EPYC).", "RPA+ single point on r²SCAN's orbitals, in the DFT code, 2 runs (97 atoms): 610 to 652 s each on 32 vCPUs (AMD EPYC).", "RPA+ single point on HSE06's orbitals, in the DFT code, 2 runs (97 atoms): 830 to 1,091 s each on 32 vCPUs (AMD EPYC).", "CCSD(T) within RPA+ single point on HSE06's orbitals, in the DFT code, 2 runs (97 atoms): 2,433 to 2,464 s each on 32 vCPUs (AMD EPYC)."]}